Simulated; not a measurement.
{"formula": "Zr2Ga", "space_group": "I4/mcm", "property": "relaxed structure and ground state", "method": {"name": "r²SCAN+D4", "program": "dft", "in_general": "The crystal is relaxed with density functional theory in a plane-wave PAW code, using r²SCAN+D4, with spin. That is r²SCAN, a meta-GGA functional, with the D4 correction for dispersion forces. DFT starts from a learned potential's guess (PET-MAD or PET-OMat) where that lies near the starting structure, and from the starting structure too where the guess goes far. A few collinear magnetic orders are tried wherever a moment survives, and the relaxation keeps the starting symmetry unless such an order lowers it. All this is at 0 K, for perfectly ordered crystals, without zero-point energy, spin–orbit coupling or a Hubbard U. D4 adds an attraction between pairs of atoms, whose strength goes by their elements, their numbers of neighbours and their estimated charges, and a term for triples. For many elements the pairs' strength can change abruptly with the number of neighbours, which put steps of up to 40 meV per atom in the energies of their measured crystals as we scaled the cells. Such steps turned up with Be, Na, Mg, K, Ca, Cr, Mn, Fe, Co, Ni, Rb, Sr, Tc, Ru, Pd, In, Sn, Cs, Ba, Eu, Re, Os, Tl and Pb, though seldom with some of them. Smaller ones, of up to about 7 meV per atom, also turned up with some of the other elements, most often Mo and W."}, "values": {"volume_Å3_per_atom": 20.23, "density_g_per_cm3": 6.9, "formation_energy_eV_per_atom": -0.527, "band_gap_eV": 0.0, "magnetic_order": "none"}, "structure": {"cell": {"a": 6.685, "c": 5.432}, "sites": [["Zr", "8h", 0.1539, 0.6539, 0], ["Ga", "4a", 0, 0, 0.25]], "relaxed_in": "r²SCAN+D4", "starting_structure": "a measured one from the Crystallography Open Database", "before_relaxation": {"space_group": "I4/mcm", "cell": {"a": 6.708, "c": 5.437}, "sites": [["Zr", "8h", 0.1543, 0.6543, 0], ["Ga", "4a", 0, 0, 0.25]]}}, "measured": ["Measured at an unlisted temperature: a = 6.708 Å and c = 5.437 Å (Havinga et al., Journal of the Less-Common Metals 27, 169, 1972; COD 1524521). The relaxed volume is 0.8% smaller. In the measured cell, the relaxed fractional coordinates put every atom within 0.01 Å of its measured place."], "notes_on_the_results": {"notes": ["Relaxed Zr₂Ga: space group I4/mcm, 6 atoms in the primitive cell, 20.23 Å³ per atom, 6.90 g/cm³", "Neighbours: Zr has 4 Ga at 2.87 Å and 11 Zr (1 at 2.91 and 10 at 3.27 to 3.58 Å). Ga has 2 Ga at 2.72 Å and 8 Zr at 2.87 Å.", "Formation energy: −0.527 eV per atom, from ω-Zr (space group P6/mmm; r²SCAN+D4 puts this form 13 meV per atom lower than hcp Zr) and α-Ga (space group Cmce).", "Magnetism: no moments. No lower state came from starting with parallel or opposed spins.", "Band gap (r²SCAN+D4): none, so it is a metal. The density of states at the Fermi level, averaged over about 0.1 eV, is 0.84 per eV per atom."]}, "run_times": {"this_calculation": ["r²SCAN+D4 single point, 11 runs: from 3 s (6 atoms, 256 k-points, light settings) to 10 s (12 atoms, 128 k-points, spin-polarised, light settings) on 4 vCPUs (AMD EPYC), summing to 71 s.", "r²SCAN+D4 relaxation (6 atoms, 7×7×7 k-mesh, 7 steps): 44 s on 4 vCPUs (Intel Xeon).", "r²SCAN+D4 relaxation (6 atoms, 9×9×9 k-mesh, 4 steps): 7 s on 16 vCPUs (Intel Xeon).", "r²SCAN+D4 single point with band energies (6 atoms, 7×7×7 k-mesh, bands at 163 k-points): 7 s on 4 vCPUs (AMD EPYC).", "Together these used 10 vCPU-minutes."]}}